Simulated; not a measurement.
{"formula": "CdIn2S4", "space_group": "Fd-3m", "property": "quasiparticle band gap", "method": {"name": "G₀W₀ from r²SCAN, without phonons or spin–orbit coupling, but for the values that name the coupling", "program": "dft", "known_error": "In our tests on 16 semiconductors with heavy atoms, none an oxide, G₀W₀ from r²SCAN missed the measured band gap by 0.2 eV on average without spin–orbit coupling, and by 0.13 with it."}, "notes": ["For the gap with spin–orbit coupling, each band edge is moved as the coupling moves it in r²SCAN.", "The DFT code gives the quasiparticle levels, and our own scripts extrapolate them in plane waves and k-points and interpolate them onto a denser mesh of k-points.", "Coordinates of k are in the reciprocal axes of the conventional cell."], "caution": "The crystal's structure or ground state is in some doubt; see the notes after the results.", "structure": {"origin_choice": 2, "cell": {"a": 10.919}, "sites": [["Cd", "8a", 0.125, 0.125, 0.125], ["In", "16d", 0.5, 0.5, 0.5], ["S", "32e", 0.2595, 0.2595, 0.2595]], "relaxed_in": "r²SCAN", "starting_structure": "a measured one from the Crystallography Open Database"}, "values": {"band_gap_eV": 2.34, "gap_type": "indirect", "valence_top_at": "near k = (0.6, 0.6, 0)", "conduction_bottom_at": "Γ", "least_direct_gap_eV": 2.48, "least_direct_gap_at": "Γ", "numerical_error_eV": 0.05, "quasiparticle_weight_at_valence_top": 0.76, "quasiparticle_weight_at_conduction_bottom": 0.81, "gap_between_the_same_states_in_r²SCAN_eV": 1.77, "gap_between_the_same_states_with_bare_exchange_eV": 8.0, "band_gap_with_spin_orbit_eV": 2.34, "least_direct_gap_with_spin_orbit_eV": 2.47}, "measured": ["The measured band gap is 2.35 eV, assuming a direct gap, at room temperature, by optical absorption, on a single crystal, taken here to be of the form with space group Fd-3m (Ruiz-Fuertes et al., arXiv:0711.3702, 2007).", "A measured gap includes the effects of vibrations and of spin–orbit coupling, which usually narrow it, and an optical one is lower again by the exciton's binding. Where the gap is indirect, a value that isn't said to be direct or indirect may be the lowest direct gap.", "Measured: band gap 2.3 eV (thiospinel, powder, UV-vis/NIR diffuse reflectance).", "Measured: band gap 2.3 eV (spinel).", "Measured: band gap 2.35 eV (single crystal, room-temperature optical absorption).", "Measured: smallest direct gap 2.62 eV (300 K, absorption).", "Measured: smallest direct gap 2.62 eV (spinel, 300 K, allowed transition, optical)."], "ground_state": {"method": "r²SCAN", "program": "dft", "energy_above_hull_meV_per_atom": 0, "band_gap_eV": 1.76, "magnetic_order": "none"}, "notes_on_the_results": {"notes": ["On 32 k-points, with the screening and the empty bands cut off at 100 eV, G₀W₀'s gap is an unconverged 2.29 eV. Extrapolating the mesh, from 16 and 32 points, changes that by 0.00 eV. Extrapolating the basis, by runs with harder PAW files and cutoffs of up to 260 eV on a coarser mesh, and by a remainder that is fitted to higher cutoffs in small cells, changes it by +0.05 eV. An edge lies between the mesh's points, where the correction is interpolated. The numerical error is about ±0.05 eV, mostly from the basis.", "Spin–orbit coupling changes r²SCAN's gap by under 0.02 eV.", "The remaining notes are on the crystal's structure and ground state.", "Learned potentials relaxed some other structures of this formula and put them higher, and DFT didn't calculate them, so one may still be lower."]}, "run_times": {"this_property": ["G₀W₀@r²SCAN quasiparticle energies with their ground state, 5 runs (14 atoms): from 10 s (1 k-point, 809 bands, 100 eV screening cutoff) to 25 s (16 k-points, 809 bands, 100 eV screening cutoff) on 4 vCPUs (AMD EPYC), summing to 92 s.", "G₀W₀@r²SCAN quasiparticle energies with their ground state, 2 runs (14 atoms): 18 s (32 k-points, 809 bands, 100 eV screening cutoff) and 23 s (1 k-point, 3,184 bands, 260 eV screening cutoff) on 16 vCPUs (AMD EPYC).", "r²SCAN single point with band energies, 2 runs (14 atoms, 3×3×3 k-mesh, bands at 1 k-point): 5 to 7 s each on 4 vCPUs.", "r²SCAN+SOC single point with band energies (14 atoms, 3×3×3 k-mesh, with a search for the band edges over many further k-points): 10 s on 16 vCPUs (AMD EPYC).", "r²SCAN single point with band energies (14 atoms, 3×3×3 k-mesh, bands at 2 k-points): 6 s on 4 vCPUs (AMD EPYC).", "Together these used 21 vCPU-minutes."]}}